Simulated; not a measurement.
{"material": "amorphous SiSnO₄ on 4H-SiC", "family": "amorphous insulators on GaN and silicon carbide", "design": {"channel": "4H-SiC", "host": "Si", "guest": "Sn", "share": 0.5, "nitrogen": 0}, "what": "one periodic stack of amorphous SiSnO₄ and 4H-SiC(0001), with two interfaces", "formula": "Sn18C120H24O84Si138", "method": "Quenched from the melt with the learned potential PET-MAD, and partly relaxed in r²SCAN with the channel's inner planes held. The barriers use this stack's line-up, HSE06 edges for the channel, and dielectric-dependent PBE0 edges for the vibrating glass. The channel is two mirrored halves, whose backs are capped with hydrogen and face each other across a gap.", "check_against_measurements": {"summary": "Barriers for holes were compared with 18 photoemission values from three groups, mostly of simple oxides on GaN. A change of insulator within one group's values was 0.63 eV off, against 1.03 eV for predicting no change, but among the metal oxides alone it was hardly better than predicting no change. Barriers for electrons failed the same check (1.6 eV off, no better than no change), and oxynitrides, the interface's own dipole and the other properties are unchecked.", "properties": {"barrier for holes": {"bar": "missed, with an error in a change of 0.63 eV, where 0.5 was allowed and predicting no change gives 1.03", "least_change_taken_as_resolved": "0.65 eV"}}, "failed": {"barrier for electrons": "an error in a change of 1.63 eV, against a bar of 0.50 and 1.60 for predicting no change"}}, "known_limit": "Against 12 measured cases on GaN and SiC, ten of this method's conduction edges were within about 0.8 eV, as often high as low. MgO's was about 3 eV too low, and that of an oxide of Al and Ti 1.5 eV too high. So a change in the barrier for electrons between insulators was no better than predicting none.", "caveats": ["By our own rule, a cell is partly crystallised if its cations' strongest Bragg peak is over half a perfect crystal's. Glassy ones have 0.15 to 0.4 of it, and some lie between.", "The hybrid's gaps of these glasses can miss those of real films by about 2 eV either way. Silica's is 9.9 eV against a measured 8.9 (Afanas'ev and Stesmans, 2000), and MgO's barriers on GaN are 2.3 eV for holes and 0.1 for electrons, against a measured 1.2 and 2.8 (Supardan and colleagues, 2019)."], "against_photoemission": "This very pair wasn't compared. In the check's SiO₂ on 4H-SiC, the insulator's conduction edge over the channel's valence edge is 0.13 eV above one group's measured value, and the barrier for holes is 0.88 eV above one group's measured value. This design may miss by another amount.", "quench_ps": 13.8, "partly_crystallised": false, "strongest_bragg_peak_of_the_cations": 0.257, "barriers_ev": {"electrons": null, "holes": null}, "r2scan_gap_at_one_k_point_ev": 0.016, "largest_force_left_ev_angstrom": 0.068, "structure_from_learned_potential": {"lattice_angstrom": [[9.228, 5.328, 0.0], [-9.228, 5.328, 0.0], [0.0, 0.0, 46.484]], "sites_fractional": [["Si", 0.9968, 0.4957, 0.5886], ["Si", 0.1633, 0.8286, 0.5892], ["Si", 0.9971, 0.9942, 0.591], ["Si", 0.1656, 0.3312, 0.5907], ["Si", 0.3311, 0.6649, 0.5888], ["Si", 0.3328, 0.1629, 0.5905], ["Si", 0.4944, 0.4952, 0.5912], ["Si", 0.6631, 0.8299, 0.5901], ["Si", 0.4959, 0.9952, 0.5898], ["Si", 0.6642, 0.3306, 0.5898], ["Si", 0.8284, 0.6587, 0.5912], ["Si", 0.8346, 0.1655, 0.5905], ["C", 0.1638, 0.6633, 0.5753], ["C", 0.3304, 0.9962, 0.5757], ["C", 0.1647, 0.1633, 0.5771], ["C", 0.3306, 0.4973, 0.5761], ["C", 0.4976, 0.8309, 0.5753], ["C", 0.4974, 0.3307, 0.5762], ["C", 0.6635, 0.6621, 0.5769], ["C", 0.8324, 0.9975, 0.5766], ["C", 0.6651, 0.1629, 0.5768], ["C", 0.8308, 0.4961, 0.5755], ["C", 0.9957, 0.8279, 0.5766], ["C", 0.9998, 0.3307, 0.5758], ["Si", 0.1662, 0.6662, 0.5353], ["Si", 0.3329, 0.9995, 0.5356], ["Si", 0.1662, 0.166, 0.5362], ["Si", 0.3329, 0.4993, 0.5358], ["Si", 0.4997, 0.8331, 0.5354], ["Si", 0.4995, 0.3331, 0.5359], ["Si", 0.666, 0.6656, 0.5363], ["Si", 0.8334, 0.9996, 0.5361], ["Si", 0.6664, 0.1659, 0.536], ["Si", 0.8327, 0.4995, 0.5355], ["Si", 0.9988, 0.8323, 0.536], ["Si", 0.0001, 0.3327, 0.5356], ["C", 0.1667, 0.5, 0.5219], ["C", 0.3333, 0.8333, 0.5219], ["C", 0.1667, 1.0, 0.5219], ["C", 0.3333, 0.3333, 0.5219], ["C", 0.5, 0.6667, 0.5219], ["C", 0.5, 0.1667, 0.5219], ["C", 0.6667, 0.5, 0.5219], ["C", 0.8333, 0.8333, 0.5219], ["C", 0.6667, 1.0, 0.5219], ["C", 0.8333, 0.3333, 0.5219], ["C", 0.0, 0.6667, 0.5219], ["C", 0.0, 0.1667, 0.5219], ["Si", 0.1667, 0.5, 0.4812], ["Si", 0.3333, 0.8333, 0.4812], ["Si", 0.1667, 1.0, 0.4812], ["Si", 0.3333, 0.3333, 0.4812], ["Si", 0.5, 0.6667, 0.4812], ["Si", 0.5, 0.1667, 0.4812], ["Si", 0.6667, 0.5, 0.4812], ["Si", 0.8333, 0.8333, 0.4812], ["Si", 0.6667, 1.0, 0.4812], ["Si", 0.8333, 0.3333, 0.4812], ["Si", 0.0, 0.6667, 0.4812], ["Si", 0.0, 0.1667, 0.4812], ["C", 0.1667, 0.6667, 0.4676], ["C", 0.3333, 0.0, 0.4676], ["C", 0.1667, 0.1667, 0.4676], ["C", 0.3333, 0.5, 0.4676], ["C", 0.5, 0.8333, 0.4676], ["C", 0.5, 0.3333, 0.4676], ["C", 0.6667, 0.6667, 0.4676], ["C", 0.8333, 0.0, 0.4676], ["C", 0.6667, 0.1667, 0.4676], ["C", 0.8333, 0.5, 0.4676], ["C", 0.0, 0.8333, 0.4676], ["C", 0.0, 0.3333, 0.4676], ["Si", 0.1667, 0.6667, 0.427], ["Si", 0.3333, 0.0, 0.427], ["Si", 0.1667, 0.1667, 0.427], ["Si", 0.3333, 0.5, 0.427], ["Si", 0.5, 0.8333, 0.427], ["Si", 0.5, 0.3333, 0.427], ["Si", 0.6667, 0.6667, 0.427], ["Si", 0.8333, 0.0, 0.427], ["Si", 0.6667, 0.1667, 0.427], ["Si", 0.8333, 0.5, 0.427], ["Si", 0.0, 0.8333, 0.427], ["Si", 0.0, 0.3333, 0.427], ["C", 1.0, 0.5, 0.4136], ["C", 0.1667, 0.8333, 0.4136], ["C", 0.0, 0.0, 0.4136], ["C", 0.1667, 0.3333, 0.4136], ["C", 0.3333, 0.6667, 0.4136], ["C", 0.3333, 0.1667, 0.4136], ["C", 0.5, 0.5, 0.4136], ["C", 0.6667, 0.8333, 0.4136], ["C", 0.5, 1.0, 0.4136], ["C", 0.6667, 0.3333, 0.4136], ["C", 0.8333, 0.6667, 0.4136], ["C", 0.8333, 0.1667, 0.4136], ["Si", 1.0, 0.5, 0.3729], ["Si", 0.1667, 0.8333, 0.3729], ["Si", 0.0, 0.0, 0.3729], ["Si", 0.1667, 0.3333, 0.3729], ["Si", 0.3333, 0.6667, 0.3729], ["Si", 0.3333, 0.1667, 0.3729], ["Si", 0.5, 0.5, 0.3729], ["Si", 0.6667, 0.8333, 0.3729], ["Si", 0.5, 1.0, 0.3729], ["Si", 0.6667, 0.3333, 0.3729], ["Si", 0.8333, 0.6667, 0.3729], ["Si", 0.8333, 0.1667, 0.3729], ["C", 0.1667, 0.6667, 0.3593], ["C", 0.3333, 0.0, 0.3593], ["C", 0.1667, 0.1667, 0.3593], ["C", 0.3333, 0.5, 0.3593], ["C", 0.5, 0.8333, 0.3593], ["C", 0.5, 0.3333, 0.3593], ["C", 0.6667, 0.6667, 0.3593], ["C", 0.8333, 0.0, 0.3593], ["C", 0.6667, 0.1667, 0.3593], ["C", 0.8333, 0.5, 0.3593], ["C", 0.0, 0.8333, 0.3593], ["C", 0.0, 0.3333, 0.3593], ["H", 0.1667, 0.6667, 0.3363], ["H", 0.3333, 0.0, 0.3363], ["H", 0.1667, 0.1667, 0.3363], ["H", 0.3333, 0.5, 0.3363], ["H", 0.5, 0.8333, 0.3363], ["H", 0.5, 0.3333, 0.3363], ["H", 0.6667, 0.6667, 0.3363], ["H", 0.8333, 0.0, 0.3363], ["H", 0.6667, 0.1667, 0.3363], ["H", 0.8333, 0.5, 0.3363], ["H", 0.0, 0.8333, 0.3363], ["H", 0.0, 0.3333, 0.3363], ["Si", 0.004, 0.5029, 0.9982], ["Si", 0.1568, 0.8358, 0.9986], ["Si", 0.9996, 0.0101, 0.0018], ["Si", 0.1711, 0.3368, 0.9984], ["Si", 0.3399, 0.6786, 0.9999], ["Si", 0.3312, 0.167, 0.9991], ["Si", 0.5024, 0.5092, 0.9978], ["Si", 0.6732, 0.8408, 0.0002], ["Si", 0.5013, 0.0046, 0.0005], ["Si", 0.6694, 0.3379, 0.9993], ["Si", 0.8311, 0.6699, 0.0026], ["Si", 0.8342, 0.1712, 0.001], ["C", 0.167, 0.6721, 0.012], ["C", 0.3298, 0.9992, 0.0126], ["C", 0.1691, 0.1717, 0.014], ["C", 0.3351, 0.5065, 0.0123], ["C", 0.5062, 0.8403, 0.014], ["C", 0.5005, 0.3383, 0.0116], ["C", 0.6651, 0.6705, 0.0141], ["C", 0.8335, 0.0059, 0.0151], ["C", 0.6675, 0.1718, 0.0142], ["C", 0.8368, 0.5031, 0.0132], ["C", 0.9975, 0.8397, 0.0146], ["C", 0.0037, 0.3376, 0.0126], ["Si", 0.1665, 0.6676, 0.0534], ["Si", 0.3322, 0.9994, 0.0536], ["Si", 0.1673, 0.1678, 0.0542], ["Si", 0.3338, 0.501, 0.0534], ["Si", 0.5014, 0.8345, 0.0542], ["Si", 0.5, 0.3344, 0.0532], ["Si", 0.6655, 0.6669, 0.0543], ["Si", 0.833, 0.0008, 0.0549], ["Si", 0.6667, 0.1675, 0.0543], ["Si", 0.8342, 0.4998, 0.0539], ["Si", 0.0001, 0.8348, 0.0546], ["Si", 0.001, 0.3344, 0.0536], ["C", 0.1667, 0.5, 0.0676], ["C", 0.3333, 0.8333, 0.0676], ["C", 0.1667, 1.0, 0.0676], ["C", 0.3333, 0.3333, 0.0676], ["C", 0.5, 0.6667, 0.0676], ["C", 0.5, 0.1667, 0.0676], ["C", 0.6667, 0.5, 0.0676], ["C", 0.8333, 0.8333, 0.0676], ["C", 0.6667, 1.0, 0.0676], ["C", 0.8333, 0.3333, 0.0676], ["C", 0.0, 0.6667, 0.0676], ["C", 0.0, 0.1667, 0.0676], ["Si", 0.1667, 0.5, 0.1083], ["Si", 0.3333, 0.8333, 0.1083], ["Si", 0.1667, 1.0, 0.1083], ["Si", 0.3333, 0.3333, 0.1083], ["Si", 0.5, 0.6667, 0.1083], ["Si", 0.5, 0.1667, 0.1083], ["Si", 0.6667, 0.5, 0.1083], ["Si", 0.8333, 0.8333, 0.1083], ["Si", 0.6667, 1.0, 0.1083], ["Si", 0.8333, 0.3333, 0.1083], ["Si", 0.0, 0.6667, 0.1083], ["Si", 0.0, 0.1667, 0.1083], ["C", 0.1667, 0.6667, 0.1219], ["C", 0.3333, 0.0, 0.1219], ["C", 0.1667, 0.1667, 0.1219], ["C", 0.3333, 0.5, 0.1219], ["C", 0.5, 0.8333, 0.1219], ["C", 0.5, 0.3333, 0.1219], ["C", 0.6667, 0.6667, 0.1219], ["C", 0.8333, 0.0, 0.1219], ["C", 0.6667, 0.1667, 0.1219], ["C", 0.8333, 0.5, 0.1219], ["C", 0.0, 0.8333, 0.1219], ["C", 0.0, 0.3333, 0.1219], ["Si", 0.1667, 0.6667, 0.1625], ["Si", 0.3333, 0.0, 0.1625], ["Si", 0.1667, 0.1667, 0.1625], ["Si", 0.3333, 0.5, 0.1625], ["Si", 0.5, 0.8333, 0.1625], ["Si", 0.5, 0.3333, 0.1625], ["Si", 0.6667, 0.6667, 0.1625], ["Si", 0.8333, 0.0, 0.1625], ["Si", 0.6667, 0.1667, 0.1625], ["Si", 0.8333, 0.5, 0.1625], ["Si", 0.0, 0.8333, 0.1625], ["Si", 0.0, 0.3333, 0.1625], ["C", 1.0, 0.5, 0.1759], ["C", 0.1667, 0.8333, 0.1759], ["C", 0.0, 0.0, 0.1759], ["C", 0.1667, 0.3333, 0.1759], ["C", 0.3333, 0.6667, 0.1759], ["C", 0.3333, 0.1667, 0.1759], ["C", 0.5, 0.5, 0.1759], ["C", 0.6667, 0.8333, 0.1759], ["C", 0.5, 1.0, 0.1759], ["C", 0.6667, 0.3333, 0.1759], ["C", 0.8333, 0.6667, 0.1759], ["C", 0.8333, 0.1667, 0.1759], ["Si", 1.0, 0.5, 0.2167], ["Si", 0.1667, 0.8333, 0.2167], ["Si", 0.0, 0.0, 0.2167], ["Si", 0.1667, 0.3333, 0.2167], ["Si", 0.3333, 0.6667, 0.2167], ["Si", 0.3333, 0.1667, 0.2167], ["Si", 0.5, 0.5, 0.2167], ["Si", 0.6667, 0.8333, 0.2167], ["Si", 0.5, 1.0, 0.2167], ["Si", 0.6667, 0.3333, 0.2167], ["Si", 0.8333, 0.6667, 0.2167], ["Si", 0.8333, 0.1667, 0.2167], ["C", 0.1667, 0.6667, 0.2302], ["C", 0.3333, 0.0, 0.2302], ["C", 0.1667, 0.1667, 0.2302], ["C", 0.3333, 0.5, 0.2302], ["C", 0.5, 0.8333, 0.2302], ["C", 0.5, 0.3333, 0.2302], ["C", 0.6667, 0.6667, 0.2302], ["C", 0.8333, 0.0, 0.2302], ["C", 0.6667, 0.1667, 0.2302], ["C", 0.8333, 0.5, 0.2302], ["C", 0.0, 0.8333, 0.2302], ["C", 0.0, 0.3333, 0.2302], ["H", 0.1667, 0.6667, 0.2532], ["H", 0.3333, 0.0, 0.2532], ["H", 0.1667, 0.1667, 0.2532], ["H", 0.3333, 0.5, 0.2532], ["H", 0.5, 0.8333, 0.2532], ["H", 0.5, 0.3333, 0.2532], ["H", 0.6667, 0.6667, 0.2532], ["H", 0.8333, 0.0, 0.2532], ["H", 0.6667, 0.1667, 0.2532], ["H", 0.8333, 0.5, 0.2532], ["H", 0.0, 0.8333, 0.2532], ["H", 0.0, 0.3333, 0.2532], ["O", 0.8007, 0.7927, 0.8702], ["Sn", 0.1468, 0.6563, 0.6506], ["Sn", 0.473, 0.3961, 0.8247], ["O", 0.7495, 0.0627, 0.7691], ["Sn", 0.5108, 0.8271, 0.6523], ["O", 0.4814, 0.9819, 0.6248], ["O", 0.4694, 0.6575, 0.675], ["O", 0.4714, 0.8718, 0.9151], ["O", 0.3348, 0.0328, 0.9037], ["O", 0.8622, 0.7529, 0.8159], ["O", 0.1667, 0.334, 0.626], ["Si", 0.9895, 0.5785, 0.766], ["O", 0.92, 0.0877, 0.8464], ["O", 0.0141, 0.3588, 0.8554], ["Sn", 0.1171, 0.2188, 0.7155], ["Si", 0.9572, 0.7518, 0.9455], ["Si", 0.066, 0.5083, 0.8705], ["O", 0.886, 0.8477, 0.6783], ["O", 0.8313, 0.1657, 0.9657], ["Sn", 0.9413, 0.8525, 0.7215], ["O", 0.6817, 0.7198, 0.7763], ["O", 0.4511, 0.9807, 0.8623], ["O", 0.6862, 0.1143, 0.7197], ["O", 0.3443, 0.2955, 0.7888], ["O", 0.7997, 0.2268, 0.8212], ["Si", 0.2447, 0.8145, 0.8022], ["O", 0.1584, 0.4879, 0.667], ["O", 0.366, 0.7139, 0.9662], ["O", 0.8764, 0.6365, 0.7689], ["O", 0.6513, 0.48, 0.8014], ["O", 0.6616, 0.0041, 0.6707], ["Sn", 0.9357, 0.0122, 0.8833], ["O", 0.956, 0.5808, 0.6751], ["Si", 0.5654, 0.6777, 0.7498], ["O", 0.1076, 0.1659, 0.9033], ["O", 0.9948, 0.9815, 0.6256], ["O", 0.0755, 0.9398, 0.871], ["O", 0.1141, 0.6559, 0.7907], ["O", 0.4029, 0.5943, 0.762], ["O", 0.9019, 0.4018, 0.767], ["Si", 0.4819, 0.5292, 0.9282], ["O", 0.5148, 0.5341, 0.963], ["Sn", 0.3465, 0.4661, 0.6585], ["Si", 0.6267, 0.6668, 0.8731], ["Si", 0.7369, 0.0081, 0.7365], ["O", 0.895, 0.0304, 0.726], ["O", 0.3612, 0.7698, 0.8159], ["O", 0.1359, 0.3499, 0.7466], ["O", 0.9879, 0.0283, 0.9667], ["Sn", 0.2315, 0.219, 0.9358], ["O", 0.9167, 0.8571, 0.9277], ["O", 0.289, 0.3261, 0.6893], ["O", 0.3274, 0.6694, 0.6239], ["Sn", 0.9641, 0.7547, 0.8496], ["O", 0.5378, 0.1928, 0.7829], ["O", 0.2372, 0.6129, 0.8625], ["O", 0.028, 0.4541, 0.9045], ["Si", 0.6495, 0.132, 0.686], ["O", 0.4977, 0.1269, 0.6814], ["O", 0.4136, 0.3644, 0.9182], ["O", 0.6636, 0.3302, 0.6243], ["O", 0.1824, 0.333, 0.9638], ["Si", 0.8455, 0.9449, 0.9446], ["O", 0.6162, 0.8351, 0.7343], ["Si", 0.3597, 0.724, 0.9315], ["Sn", 0.9867, 0.2868, 0.6557], ["O", 0.3212, 0.8253, 0.6691], ["O", 0.1659, 0.8232, 0.6244], ["O", 0.6169, 0.6397, 0.9081], ["O", 0.6808, 0.3362, 0.9643], ["O", 0.3671, 0.5838, 0.9216], ["O", 0.3586, 0.5172, 0.8215], ["O", 0.7805, 0.2979, 0.6741], ["Sn", 0.358, 0.1472, 0.761], ["O", 0.5192, 0.7209, 0.859], ["O", 0.0232, 0.1304, 0.6719], ["O", 0.8123, 0.0144, 0.9169], ["O", 0.6529, 0.8295, 0.6242], ["O", 0.3156, 0.1484, 0.9646], ["O", 0.8257, 0.6447, 0.6258], ["Sn", 0.3401, 0.0168, 0.6535], ["O", 0.0707, 0.2891, 0.8053], ["O", 0.335, 0.1544, 0.625], ["O", 0.1102, 0.824, 0.9641], ["O", 0.1715, 0.0821, 0.7374], ["Si", 0.3708, 0.6605, 0.8396], ["O", 0.5075, 0.0132, 0.9658], ["Sn", 0.2458, 0.4141, 0.7816], ["O", 0.2032, 0.7021, 0.9249], ["Si", 0.0462, 0.563, 0.9299], ["O", 0.6042, 0.5817, 0.728], ["O", 0.4629, 0.295, 0.7304], ["O", 0.1778, 0.8588, 0.8308], ["Si", 0.4696, 0.0032, 0.8969], ["O", 0.6261, 0.1484, 0.9048], ["Si", 0.5962, 0.4338, 0.7157], ["Sn", 0.6723, 0.1678, 0.9447], ["O", 0.9413, 0.629, 0.9236], ["O", 0.0146, 0.5003, 0.9628], ["O", 0.826, 0.6725, 0.9681], ["Si", 0.7628, 0.6432, 0.7911], ["O", 0.8484, 0.1746, 0.6251], ["O", 0.9743, 0.5878, 0.8625], ["O", 0.5947, 0.5209, 0.8571], ["O", 0.1598, 0.9843, 0.6715], ["Si", 0.0123, 0.9784, 0.6604], ["Sn", 0.2905, 0.0301, 0.8605], ["Sn", 0.7317, 0.2258, 0.7826], ["O", 0.0597, 0.6122, 0.734], ["Si", 0.9517, 0.2376, 0.8305], ["O", 0.6004, 0.4514, 0.6802], ["Sn", 0.7571, 0.4805, 0.6541], ["Sn", 0.9244, 0.444, 0.7103], ["O", 0.9795, 0.2976, 0.7009], ["O", 0.702, 0.8559, 0.965], ["O", 0.2866, 0.9399, 0.7786], ["O", 0.7441, 0.4313, 0.7234], ["O", 0.4798, 0.485, 0.6257], ["O", 0.3536, 0.2225, 0.847], ["O", 0.9972, 0.4951, 0.6238]]}, "structure_after_r2scan": {"lattice_angstrom": [[9.228, 5.328, 0.0], [-9.228, 5.328, 0.0], [0.0, 0.0, 46.484]], "sites_fractional": [["Si", 0.9972, 0.4951, 0.5886], ["Si", 0.1646, 0.8285, 0.5892], ["Si", 0.9981, 0.993, 0.5915], ["Si", 0.1663, 0.3303, 0.5905], ["Si", 0.3317, 0.6634, 0.5886], ["Si", 0.3344, 0.1624, 0.5905], ["Si", 0.4958, 0.4945, 0.5909], ["Si", 0.6639, 0.8287, 0.5899], ["Si", 0.4976, 0.9945, 0.5894], ["Si", 0.6651, 0.3298, 0.5896], ["Si", 0.8293, 0.659, 0.591], ["Si", 0.8356, 0.1645, 0.5904], ["C", 0.164, 0.6623, 0.5756], ["C", 0.3311, 0.9952, 0.5758], ["C", 0.1646, 0.1617, 0.5775], ["C", 0.3309, 0.4959, 0.5761], ["C", 0.4978, 0.8293, 0.5754], ["C", 0.4979, 0.3295, 0.5761], ["C", 0.6639, 0.661, 0.5768], ["C", 0.833, 0.9957, 0.5769], ["C", 0.6656, 0.1618, 0.5767], ["C", 0.8311, 0.4953, 0.5756], ["C", 0.9964, 0.8274, 0.5769], ["C", 0.9999, 0.3298, 0.5759], ["Si", 0.1665, 0.6663, 0.5353], ["Si", 0.3332, 0.9996, 0.5355], ["Si", 0.1664, 0.166, 0.5363], ["Si", 0.3333, 0.4994, 0.5357], ["Si", 0.5, 0.833, 0.5353], ["Si", 0.4999, 0.3332, 0.5358], ["Si", 0.6665, 0.6657, 0.5361], ["Si", 0.8339, 0.9996, 0.5361], ["Si", 0.6669, 0.1661, 0.5359], ["Si", 0.833, 0.4997, 0.5355], ["Si", 0.9992, 0.8326, 0.536], ["Si", 0.0005, 0.333, 0.5356], ["C", 0.1667, 0.5, 0.5219], ["C", 0.3333, 0.8333, 0.5219], ["C", 0.1667, 1.0, 0.5219], ["C", 0.3333, 0.3333, 0.5219], ["C", 0.5, 0.6667, 0.5219], ["C", 0.5, 0.1667, 0.5219], ["C", 0.6667, 0.5, 0.5219], ["C", 0.8333, 0.8333, 0.5219], ["C", 0.6667, 1.0, 0.5219], ["C", 0.8333, 0.3333, 0.5219], ["C", 0.0, 0.6667, 0.5219], ["C", 0.0, 0.1667, 0.5219], ["Si", 0.1667, 0.5, 0.4812], ["Si", 0.3333, 0.8333, 0.4812], ["Si", 0.1667, 1.0, 0.4812], ["Si", 0.3333, 0.3333, 0.4812], ["Si", 0.5, 0.6667, 0.4812], ["Si", 0.5, 0.1667, 0.4812], ["Si", 0.6667, 0.5, 0.4812], ["Si", 0.8333, 0.8333, 0.4812], ["Si", 0.6667, 1.0, 0.4812], ["Si", 0.8333, 0.3333, 0.4812], ["Si", 0.0, 0.6667, 0.4812], ["Si", 0.0, 0.1667, 0.4812], ["C", 0.1667, 0.6667, 0.4676], ["C", 0.3333, 0.0, 0.4676], ["C", 0.1667, 0.1667, 0.4676], ["C", 0.3333, 0.5, 0.4676], ["C", 0.5, 0.8333, 0.4676], ["C", 0.5, 0.3333, 0.4676], ["C", 0.6667, 0.6667, 0.4676], ["C", 0.8333, 0.0, 0.4676], ["C", 0.6667, 0.1667, 0.4676], ["C", 0.8333, 0.5, 0.4676], ["C", 0.0, 0.8333, 0.4676], ["C", 0.0, 0.3333, 0.4676], ["Si", 0.1667, 0.6667, 0.427], ["Si", 0.3333, 0.0, 0.427], ["Si", 0.1667, 0.1667, 0.427], ["Si", 0.3333, 0.5, 0.427], ["Si", 0.5, 0.8333, 0.427], ["Si", 0.5, 0.3333, 0.427], ["Si", 0.6667, 0.6667, 0.427], ["Si", 0.8333, 0.0, 0.427], ["Si", 0.6667, 0.1667, 0.427], ["Si", 0.8333, 0.5, 0.427], ["Si", 0.0, 0.8333, 0.427], ["Si", 0.0, 0.3333, 0.427], ["C", 1.0, 0.5, 0.4136], ["C", 0.1667, 0.8333, 0.4136], ["C", 0.0, 0.0, 0.4136], ["C", 0.1667, 0.3333, 0.4136], ["C", 0.3333, 0.6667, 0.4136], ["C", 0.3333, 0.1667, 0.4136], ["C", 0.5, 0.5, 0.4136], ["C", 0.6667, 0.8333, 0.4136], ["C", 0.5, 1.0, 0.4136], ["C", 0.6667, 0.3333, 0.4136], ["C", 0.8333, 0.6667, 0.4136], ["C", 0.8333, 0.1667, 0.4136], ["Si", 1.0, 0.5, 0.3729], ["Si", 0.1667, 0.8333, 0.3729], ["Si", 0.0, 0.0, 0.3729], ["Si", 0.1667, 0.3333, 0.3729], ["Si", 0.3333, 0.6667, 0.3729], ["Si", 0.3333, 0.1667, 0.3729], ["Si", 0.5, 0.5, 0.3729], ["Si", 0.6667, 0.8333, 0.3729], ["Si", 0.5, 1.0, 0.3729], ["Si", 0.6667, 0.3333, 0.3729], ["Si", 0.8333, 0.6667, 0.3729], ["Si", 0.8333, 0.1667, 0.3729], ["C", 0.1667, 0.6667, 0.3593], ["C", 0.3333, 0.0, 0.3593], ["C", 0.1667, 0.1667, 0.3593], ["C", 0.3333, 0.5, 0.3593], ["C", 0.5, 0.8333, 0.3593], ["C", 0.5, 0.3333, 0.3593], ["C", 0.6667, 0.6667, 0.3593], ["C", 0.8333, 0.0, 0.3593], ["C", 0.6667, 0.1667, 0.3593], ["C", 0.8333, 0.5, 0.3593], ["C", 0.0, 0.8333, 0.3593], ["C", 0.0, 0.3333, 0.3593], ["H", 0.1667, 0.6667, 0.3363], ["H", 0.3333, 0.0, 0.3363], ["H", 0.1667, 0.1667, 0.3363], ["H", 0.3333, 0.5, 0.3363], ["H", 0.5, 0.8333, 0.3363], ["H", 0.5, 0.3333, 0.3363], ["H", 0.6667, 0.6667, 0.3363], ["H", 0.8333, 0.0, 0.3363], ["H", 0.6667, 0.1667, 0.3363], ["H", 0.8333, 0.5, 0.3363], ["H", 0.0, 0.8333, 0.3363], ["H", 0.0, 0.3333, 0.3363], ["Si", 0.0049, 0.5028, 0.9981], ["Si", 0.1583, 0.8353, 0.9987], ["Si", 0.0003, 0.0092, 0.0018], ["Si", 0.1714, 0.3368, 0.9986], ["Si", 0.3405, 0.6773, 0.9999], ["Si", 0.332, 0.1664, 0.9995], ["Si", 0.5031, 0.5078, 0.998], ["Si", 0.674, 0.8399, 0.0001], ["Si", 0.5011, 0.0037, 0.0004], ["Si", 0.6694, 0.3379, 0.9995], ["Si", 0.8324, 0.669, 0.0022], ["Si", 0.8345, 0.1702, 0.0008], ["C", 0.168, 0.6714, 0.0119], ["C", 0.3303, 0.9986, 0.0127], ["C", 0.1693, 0.1712, 0.014], ["C", 0.3357, 0.5059, 0.0123], ["C", 0.5065, 0.8395, 0.0137], ["C", 0.5006, 0.3376, 0.0118], ["C", 0.6662, 0.6696, 0.0138], ["C", 0.8342, 0.0052, 0.0149], ["C", 0.6677, 0.1711, 0.014], ["C", 0.8375, 0.5028, 0.0131], ["C", 0.9981, 0.839, 0.0143], ["C", 0.0036, 0.3371, 0.0124], ["Si", 0.1667, 0.6675, 0.0533], ["Si", 0.3323, 0.9992, 0.0536], ["Si", 0.1673, 0.1677, 0.0542], ["Si", 0.334, 0.501, 0.0534], ["Si", 0.5018, 0.8346, 0.0541], ["Si", 0.5001, 0.3344, 0.0533], ["Si", 0.6659, 0.6671, 0.0541], ["Si", 0.8331, 0.0007, 0.0547], ["Si", 0.667, 0.1675, 0.0542], ["Si", 0.8344, 0.4999, 0.0538], ["Si", 0.0002, 0.8348, 0.0544], ["Si", 0.001, 0.3343, 0.0535], ["C", 0.1667, 0.5, 0.0676], ["C", 0.3333, 0.8333, 0.0676], ["C", 0.1667, 1.0, 0.0676], ["C", 0.3333, 0.3333, 0.0676], ["C", 0.5, 0.6667, 0.0676], ["C", 0.5, 0.1667, 0.0676], ["C", 0.6667, 0.5, 0.0676], ["C", 0.8333, 0.8333, 0.0676], ["C", 0.6667, 1.0, 0.0676], ["C", 0.8333, 0.3333, 0.0676], ["C", 0.0, 0.6667, 0.0676], ["C", 0.0, 0.1667, 0.0676], ["Si", 0.1667, 0.5, 0.1083], ["Si", 0.3333, 0.8333, 0.1083], ["Si", 0.1667, 1.0, 0.1083], ["Si", 0.3333, 0.3333, 0.1083], ["Si", 0.5, 0.6667, 0.1083], ["Si", 0.5, 0.1667, 0.1083], ["Si", 0.6667, 0.5, 0.1083], ["Si", 0.8333, 0.8333, 0.1083], ["Si", 0.6667, 1.0, 0.1083], ["Si", 0.8333, 0.3333, 0.1083], ["Si", 0.0, 0.6667, 0.1083], ["Si", 0.0, 0.1667, 0.1083], ["C", 0.1667, 0.6667, 0.1219], ["C", 0.3333, 0.0, 0.1219], ["C", 0.1667, 0.1667, 0.1219], ["C", 0.3333, 0.5, 0.1219], ["C", 0.5, 0.8333, 0.1219], ["C", 0.5, 0.3333, 0.1219], ["C", 0.6667, 0.6667, 0.1219], ["C", 0.8333, 0.0, 0.1219], ["C", 0.6667, 0.1667, 0.1219], ["C", 0.8333, 0.5, 0.1219], ["C", 0.0, 0.8333, 0.1219], ["C", 0.0, 0.3333, 0.1219], ["Si", 0.1667, 0.6667, 0.1625], ["Si", 0.3333, 0.0, 0.1625], ["Si", 0.1667, 0.1667, 0.1625], ["Si", 0.3333, 0.5, 0.1625], ["Si", 0.5, 0.8333, 0.1625], ["Si", 0.5, 0.3333, 0.1625], ["Si", 0.6667, 0.6667, 0.1625], ["Si", 0.8333, 0.0, 0.1625], ["Si", 0.6667, 0.1667, 0.1625], ["Si", 0.8333, 0.5, 0.1625], ["Si", 0.0, 0.8333, 0.1625], ["Si", 0.0, 0.3333, 0.1625], ["C", 1.0, 0.5, 0.1759], ["C", 0.1667, 0.8333, 0.1759], ["C", 0.0, 0.0, 0.1759], ["C", 0.1667, 0.3333, 0.1759], ["C", 0.3333, 0.6667, 0.1759], ["C", 0.3333, 0.1667, 0.1759], ["C", 0.5, 0.5, 0.1759], ["C", 0.6667, 0.8333, 0.1759], ["C", 0.5, 1.0, 0.1759], ["C", 0.6667, 0.3333, 0.1759], ["C", 0.8333, 0.6667, 0.1759], ["C", 0.8333, 0.1667, 0.1759], ["Si", 1.0, 0.5, 0.2167], ["Si", 0.1667, 0.8333, 0.2167], ["Si", 0.0, 0.0, 0.2167], ["Si", 0.1667, 0.3333, 0.2167], ["Si", 0.3333, 0.6667, 0.2167], ["Si", 0.3333, 0.1667, 0.2167], ["Si", 0.5, 0.5, 0.2167], ["Si", 0.6667, 0.8333, 0.2167], ["Si", 0.5, 1.0, 0.2167], ["Si", 0.6667, 0.3333, 0.2167], ["Si", 0.8333, 0.6667, 0.2167], ["Si", 0.8333, 0.1667, 0.2167], ["C", 0.1667, 0.6667, 0.2302], ["C", 0.3333, 0.0, 0.2302], ["C", 0.1667, 0.1667, 0.2302], ["C", 0.3333, 0.5, 0.2302], ["C", 0.5, 0.8333, 0.2302], ["C", 0.5, 0.3333, 0.2302], ["C", 0.6667, 0.6667, 0.2302], ["C", 0.8333, 0.0, 0.2302], ["C", 0.6667, 0.1667, 0.2302], ["C", 0.8333, 0.5, 0.2302], ["C", 0.0, 0.8333, 0.2302], ["C", 0.0, 0.3333, 0.2302], ["H", 0.1667, 0.6667, 0.2532], ["H", 0.3333, 0.0, 0.2532], ["H", 0.1667, 0.1667, 0.2532], ["H", 0.3333, 0.5, 0.2532], ["H", 0.5, 0.8333, 0.2532], ["H", 0.5, 0.3333, 0.2532], ["H", 0.6667, 0.6667, 0.2532], ["H", 0.8333, 0.0, 0.2532], ["H", 0.6667, 0.1667, 0.2532], ["H", 0.8333, 0.5, 0.2532], ["H", 0.0, 0.8333, 0.2532], ["H", 0.0, 0.3333, 0.2532], ["O", 0.8098, 0.7808, 0.8698], ["Sn", 0.1498, 0.6556, 0.65], ["Sn", 0.4878, 0.3906, 0.8237], ["O", 0.7415, 0.0524, 0.7694], ["Sn", 0.513, 0.825, 0.652], ["O", 0.4842, 0.9791, 0.6247], ["O", 0.4732, 0.6558, 0.6746], ["O", 0.4817, 0.8685, 0.9151], ["O", 0.3465, 0.0285, 0.9036], ["O", 0.8804, 0.7506, 0.8148], ["O", 0.1669, 0.3341, 0.6262], ["Si", 0.9971, 0.5762, 0.7663], ["O", 0.9406, 0.0772, 0.8468], ["O", 0.0277, 0.3484, 0.8562], ["Sn", 0.1305, 0.2303, 0.7141], ["Si", 0.9618, 0.7504, 0.9452], ["Si", 0.0746, 0.5, 0.8703], ["O", 0.9061, 0.8521, 0.6818], ["O", 0.8293, 0.1621, 0.9653], ["Sn", 0.9729, 0.8836, 0.7238], ["O", 0.6997, 0.7284, 0.7746], ["O", 0.4627, 0.9766, 0.8622], ["O", 0.6897, 0.1072, 0.7192], ["O", 0.3538, 0.291, 0.7879], ["O", 0.808, 0.2063, 0.8233], ["Si", 0.2572, 0.8113, 0.8023], ["O", 0.1577, 0.4865, 0.6674], ["O", 0.3675, 0.7103, 0.966], ["O", 0.8934, 0.6493, 0.7659], ["O", 0.6626, 0.4856, 0.7991], ["O", 0.6687, 0.9991, 0.6703], ["Sn", 0.9448, 0.9997, 0.8845], ["O", 0.9583, 0.5817, 0.6751], ["Si", 0.5724, 0.6726, 0.7498], ["O", 0.1185, 0.1567, 0.903], ["O", 0.9959, 0.9779, 0.6266], ["O", 0.0858, 0.9285, 0.8716], ["O", 0.1253, 0.6576, 0.7899], ["O", 0.4134, 0.5915, 0.7637], ["O", 0.9048, 0.4049, 0.7727], ["Si", 0.4863, 0.5239, 0.9283], ["O", 0.5166, 0.5297, 0.963], ["Sn", 0.3464, 0.4683, 0.6571], ["Si", 0.6356, 0.6554, 0.8729], ["Si", 0.7336, 0.9994, 0.7367], ["O", 0.8964, 0.0253, 0.7279], ["O", 0.371, 0.7624, 0.8157], ["O", 0.1477, 0.3464, 0.7473], ["O", 0.9905, 0.0287, 0.9664], ["Sn", 0.2317, 0.2189, 0.9369], ["O", 0.9203, 0.856, 0.9275], ["O", 0.3018, 0.3345, 0.6891], ["O", 0.327, 0.6647, 0.6241], ["Sn", 0.9745, 0.7474, 0.8494], ["O", 0.5493, 0.1962, 0.786], ["O", 0.246, 0.6057, 0.8621], ["O", 0.0343, 0.4529, 0.9043], ["Si", 0.6558, 0.1269, 0.6855], ["O", 0.5056, 0.1239, 0.6805], ["O", 0.4132, 0.3589, 0.9183], ["O", 0.6654, 0.3277, 0.6243], ["O", 0.1824, 0.3342, 0.9637], ["Si", 0.848, 0.9442, 0.9446], ["O", 0.616, 0.8266, 0.7335], ["Si", 0.3666, 0.722, 0.9314], ["Sn", 0.987, 0.2847, 0.6553], ["O", 0.3237, 0.8232, 0.6691], ["O", 0.1689, 0.8237, 0.6247], ["O", 0.623, 0.6274, 0.9077], ["O", 0.6793, 0.3371, 0.9643], ["O", 0.3762, 0.5835, 0.9211], ["O", 0.3685, 0.5091, 0.8217], ["O", 0.7884, 0.293, 0.6734], ["Sn", 0.3726, 0.1433, 0.7623], ["O", 0.5291, 0.7104, 0.8587], ["O", 0.0299, 0.1313, 0.6724], ["O", 0.819, 0.0116, 0.9161], ["O", 0.6526, 0.8241, 0.6241], ["O", 0.3169, 0.147, 0.9649], ["O", 0.8261, 0.6456, 0.6259], ["Sn", 0.3474, 0.0158, 0.6525], ["O", 0.0783, 0.281, 0.8052], ["O", 0.3388, 0.1538, 0.625], ["O", 0.1137, 0.8228, 0.9639], ["O", 0.1713, 0.0747, 0.7355], ["Si", 0.3804, 0.653, 0.8397], ["O", 0.5066, 0.0121, 0.9656], ["Sn", 0.255, 0.4104, 0.7827], ["O", 0.2108, 0.7005, 0.924], ["Si", 0.0524, 0.5635, 0.9295], ["O", 0.6036, 0.5662, 0.7295], ["O", 0.4649, 0.2768, 0.7297], ["O", 0.1903, 0.8559, 0.8305], ["Si", 0.4822, 0.0002, 0.8968], ["O", 0.6361, 0.1466, 0.905], ["Si", 0.6012, 0.4229, 0.7163], ["Sn", 0.671, 0.1694, 0.9454], ["O", 0.9502, 0.6323, 0.9224], ["O", 0.0166, 0.5017, 0.9624], ["O", 0.8301, 0.67, 0.9674], ["Si", 0.7778, 0.6487, 0.7895], ["O", 0.85, 0.1708, 0.625], ["O", 0.9815, 0.5755, 0.8598], ["O", 0.6079, 0.5119, 0.8562], ["O", 0.1732, 0.9919, 0.672], ["Si", 0.0244, 0.9816, 0.661], ["Sn", 0.301, 0.0248, 0.8611], ["Sn", 0.7407, 0.2199, 0.7856], ["O", 0.0646, 0.5977, 0.7342], ["Si", 0.9647, 0.2255, 0.8317], ["O", 0.6114, 0.4473, 0.6812], ["Sn", 0.7613, 0.48, 0.653], ["Sn", 0.9274, 0.4422, 0.7088], ["O", 0.9839, 0.2945, 0.7015], ["O", 0.7045, 0.8539, 0.9647], ["O", 0.3006, 0.9373, 0.7781], ["O", 0.7466, 0.4162, 0.7251], ["O", 0.4815, 0.4823, 0.6256], ["O", 0.3674, 0.2119, 0.8443], ["O", 0.9968, 0.4939, 0.6241]]}, "definitions": "The barrier for holes is the channel's valence edge less the insulator's, and that for electrons is the insulator's conduction edge less the channel's. By our own rule, the glass's valence edge passes over one filled level for every 20 anions, which in oxides usually puts it 0.2 to 0.7 eV under the highest, and with nitrogen can put it further. Its conduction edge passes over up to as many empty levels that are spread over fewer than ten atoms.", "notes_on_the_results": {"why_null": "Most of this design's stacks have no gap, so charge can cross their interfaces and pin the line-up. The mean barriers are left null, as are those of each stack with no gap."}, "run_times": ["r²SCAN and HSE06 on the channel's crystal (8 atoms): 8 s on 16 vCPUs (Intel Xeon).", "melt, quench and vibrations of the glass with PET-MAD, 6 runs (114 atoms): 2,376 to 2,597 s each on 4 vCPUs (AMD EPYC).", "r²SCAN relaxation of the glass in the DFT code, 6 runs (114 atoms): 171 to 1,532 s each on 16 vCPUs (AMD EPYC, Intel Xeon).", "levels of the glass in the DFT code, once with HSE06 and twice with dielectric-dependent PBE0, 6 runs (114 atoms): 334 to 746 s each on 16 vCPUs (AMD EPYC, Intel Xeon).", "melt and quench of the insulator on the channel with PET-MAD, 10 runs (288 atoms): 1,012 to 2,187 s each on 16 vCPUs (AMD EPYC, Intel Xeon).", "r²SCAN relaxation of the stack in the DFT code, 10 runs (384 atoms): 265 to 891 s each on 16 vCPUs (AMD EPYC, Intel Xeon)."]}